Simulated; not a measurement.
{"material": "amorphous Al₆₆Si₂₈Hf₆ oxynitride with 26% N", "family": "amorphous high-κ oxides", "design": {"base": "Al", "second": "Hf", "second_percent": 6, "third": "Si", "third_percent": 28, "fourth": null, "fourth_percent": 0, "nitrogen": 26}, "nominal_atomic_percent": {"Al": 26.64, "Hf": 2.42, "N": 15.51, "O": 44.14, "Si": 11.3}, "method": "One cell of this glass, which learned potentials quenched from the melt and DFT then relaxed. One cell's values scatter about the glass's. Springs kept the hot anions from pairing. So fast a quench leaves more disorder than a real glass has, and the composition may really crystallise or unmix. VASP then calculated the cells in r²SCAN+rVV10 at one k-point, without spin. A cell counts as relaxed if no force is over 0.15 eV/Å. A learned potential proposes how the ions follow a strain or a field, and directions in which it slides are pinned. That can leave one cell's modulus a fifth too high. The moduli are Voigt's averages, an upper bound. Neighbours are counted within 1.32 times the cation's usual distance to its three nearest anions, and their means are over the cations. The mean bond length averages each kind of bond's median. The formation energy is from the elements' crystals and molecules, whose runs had their own cutoff and k-meshes, with no correction. The electrons' responses are plain r²SCAN's. The spectrum is of independent electrons on a finer mesh, with the empty bands raised by HSE06's shift. Tauc's line is fitted where α is 30,000 to 200,000 per cm, and no gap is given where it ends well below the cells' lowest transitions. The index is at 633 nm, from ε∞ in a finite field, with that spectrum's dispersion.", "check_against_measurements": {"summary": "Against measurements on dense films and bulk glasses of oxides and oxynitrides, this method's mean error, and its root-mean-square error in a change, were: density 1% low and 5% (45 cases); Young's modulus 18% low and 21% (29 cases); index 1% high and 3% (34 cases); dielectric constant κ 3% low and 37% (76 cases); Tauc gap 13% low and 23% (31 cases, and 1 with no value). Over amorphous materials of all sorts, they were 1% high and 2% for 50 bond lengths, and 1% high and 13% for 53 coordination numbers. No formation energy or thermal conductivity was compared.", "properties": {"density": {"bar": "met", "least_change_taken_as_resolved": "12%"}, "Young's modulus": {"bar": "missed, with an error in a change of 21% (23% among films), against a bar of 11% and 64% for predicting no change", "least_change_taken_as_resolved": "26%"}, "refractive index": {"bar": "missed, with an error in a change of 4.1% among films, against a bar of 3.5% and 19% for predicting no change", "least_change_taken_as_resolved": "7%"}, "dielectric constant κ": {"bar": "missed, with an error in a change of 37% (45% among films), against a bar of 15% and 90% for predicting no change", "least_change_taken_as_resolved": "57%"}, "Tauc gap": {"bar": "missed, with an error in a change of 23%, against a bar of 9% and 39% for predicting no change", "least_change_taken_as_resolved": "26%"}, "mean bond length": {"bar": "missed, with an error in a change of 2.7% among films, against a bar of 2% and 22% for predicting no change", "least_change_taken_as_resolved": "4%"}, "mean coordination number": {"bar": "missed, with an error in a change of 13% (15% among films), against a bar of 10% and 69% for predicting no change", "least_change_taken_as_resolved": "17%"}}}, "atoms_in_the_cell": {"Al": 28, "Hf": 2, "N": 16, "O": 46, "Si": 12}, "density_g_per_cm3": 3.399, "youngs_modulus_gpa": 172.81, "mean_coordination": 4.429, "mean_bond_length_angstrom": 1.816, "formation_energy_ev_per_atom": -2.629, "static_dielectric_constant": 8.354, "refractive_index": 1.779, "tauc_gap_ev": 4.836, "bulk_modulus_gpa": 123.45, "shear_modulus_gpa": 68.213, "electronic_dielectric_constant": 3.101, "hse06_gap_between_levels_at_gamma_ev": 4.399, "failures": [], "structure_from_the_learned_potential": {"cubic_cell_side_angstrom": 10.566, "positions_angstrom": {"Al": [[8.373, 0.474, 0.227], [0.883, 9.845, 7.107], [7.84, 7.146, 7.988], [0.675, 0.466, 0.767], [3.77, 7.354, 2.525], [2.726, 2.015, 0.555], [6.856, 4.963, 10.258], [0.061, 3.029, 9.092], [2.261, 3.235, 3.771], [9.774, 8.246, 3.309], [7.956, 3.096, 4.607], [6.797, 5.92, 5.318], [2.561, 7.27, 7.457], [4.587, 1.494, 8.256], [8.055, 9.964, 7.909], [9.839, 2.324, 2.865], [7.089, 3.065, 1.628], [6.256, 8.791, 1.0], [8.789, 4.59, 7.073], [5.009, 6.062, 8.778], [1.071, 4.42, 1.044], [8.858, 0.015, 5.285], [7.981, 0.407, 2.847], [2.178, 0.502, 2.9], [3.573, 9.339, 0.736], [1.205, 5.011, 6.848], [5.106, 2.194, 3.566], [3.51, 5.589, 4.733]], "Hf": [[10.542, 5.404, 3.855], [5.278, 3.605, 6.304]], "N": [[6.792, 5.894, 8.742], [2.803, 4.057, 0.532], [7.316, 4.182, 5.955], [3.929, 2.187, 9.744], [8.831, 1.503, 4.308], [4.778, 8.885, 2.216], [4.122, 7.606, 8.301], [4.883, 10.405, 7.567], [7.794, 0.724, 9.126], [0.359, 7.407, 4.434], [8.483, 1.752, 1.578], [4.987, 5.051, 10.5], [2.469, 0.121, 0.979], [8.99, 3.078, 8.164], [0.112, 4.545, 10.1], [0.087, 7.344, 10.329]], "O": [[8.692, 9.531, 3.81], [1.947, 4.908, 4.164], [4.147, 4.565, 8.177], [9.032, 6.708, 2.72], [7.114, 3.174, 10.223], [9.755, 10.058, 6.686], [1.039, 9.115, 8.676], [1.277, 6.204, 8.228], [10.267, 4.897, 5.953], [5.039, 9.234, 10.197], [2.652, 7.78, 1.116], [7.517, 4.848, 1.397], [4.054, 3.504, 4.444], [5.305, 9.521, 4.969], [1.93, 8.561, 6.331], [9.981, 10.135, 10.478], [5.103, 3.141, 1.777], [2.616, 5.893, 6.296], [1.598, 0.798, 7.297], [6.87, 7.191, 1.109], [9.333, 5.99, 8.227], [7.798, 6.953, 6.252], [0.393, 0.906, 2.457], [3.134, 7.371, 4.17], [5.604, 1.613, 5.416], [7.35, 10.458, 6.308], [6.703, 8.659, 8.195], [6.117, 2.49, 7.923], [0.581, 3.593, 2.548], [3.915, 0.662, 3.555], [0.983, 6.006, 1.908], [2.647, 2.24, 2.394], [6.217, 0.514, 3.046], [5.064, 5.572, 5.649], [1.893, 9.69, 3.987], [0.29, 8.677, 1.972], [7.594, 9.849, 1.259], [3.64, 2.338, 6.949], [8.971, 8.565, 8.662], [1.634, 2.318, 5.122], [4.113, 5.634, 2.575], [6.667, 6.247, 3.613], [6.686, 3.035, 3.422], [0.9, 1.951, 10.333], [1.3, 3.369, 7.612], [9.085, 4.023, 3.637]], "Si": [[4.273, 4.513, 1.392], [5.723, 0.099, 6.08], [2.039, 2.167, 6.669], [5.027, 10.049, 3.458], [7.518, 6.259, 2.276], [3.906, 3.868, 9.678], [0.004, 5.976, 9.302], [1.766, 8.256, 4.673], [7.574, 2.377, 8.804], [5.121, 8.965, 8.471], [0.973, 7.459, 1.204], [10.302, 8.8, 9.547]]}}, "structure_relaxed_by_dft": {"cubic_cell_side_angstrom": 10.558, "positions_angstrom": {"Al": [[8.363, 0.472, 0.226], [0.887, 9.829, 7.107], [7.839, 7.14, 7.971], [0.67, 0.468, 0.773], [3.77, 7.342, 2.521], [2.725, 2.009, 0.556], [6.85, 4.954, 10.243], [0.059, 3.018, 9.088], [2.254, 3.235, 3.768], [9.767, 8.241, 3.31], [7.956, 3.106, 4.602], [6.796, 5.928, 5.313], [2.554, 7.259, 7.46], [4.591, 1.498, 8.244], [8.052, 9.948, 7.893], [9.835, 2.321, 2.871], [7.09, 3.059, 1.631], [6.249, 8.789, 0.987], [8.79, 4.577, 7.067], [5.003, 6.054, 8.776], [1.063, 4.404, 1.044], [8.852, 0.017, 5.283], [7.981, 0.412, 2.848], [2.179, 0.507, 2.903], [3.569, 9.335, 0.727], [1.211, 5.006, 6.833], [5.101, 2.201, 3.564], [3.509, 5.585, 4.729]], "Hf": [[10.532, 5.399, 3.852], [5.27, 3.613, 6.307]], "N": [[6.789, 5.885, 8.728], [2.798, 4.049, 0.527], [7.318, 4.191, 5.948], [3.925, 2.177, 9.734], [8.828, 1.509, 4.309], [4.774, 8.882, 2.206], [4.114, 7.599, 8.308], [4.877, 10.399, 7.554], [7.778, 0.716, 9.118], [0.352, 7.402, 4.443], [8.487, 1.753, 1.573], [4.982, 5.037, 10.49], [2.462, 0.123, 0.982], [8.987, 3.069, 8.159], [0.094, 4.539, 10.1], [0.075, 7.334, 10.329]], "O": [[8.686, 9.529, 3.805], [1.941, 4.907, 4.17], [4.136, 4.56, 8.168], [9.03, 6.703, 2.709], [7.099, 3.165, 10.216], [9.748, 10.045, 6.688], [1.041, 9.109, 8.681], [1.276, 6.19, 8.225], [10.262, 4.88, 5.946], [5.036, 9.238, 10.186], [2.653, 7.772, 1.112], [7.503, 4.844, 1.394], [4.048, 3.512, 4.449], [5.307, 9.51, 4.956], [1.932, 8.547, 6.333], [9.969, 10.123, 10.482], [5.098, 3.127, 1.784], [2.623, 5.889, 6.292], [1.6, 0.79, 7.304], [6.866, 7.192, 1.104], [9.328, 5.984, 8.206], [7.793, 6.979, 6.232], [0.4, 0.912, 2.466], [3.13, 7.37, 4.162], [5.592, 1.618, 5.413], [7.344, 10.455, 6.3], [6.697, 8.65, 8.182], [6.118, 2.493, 7.908], [0.591, 3.584, 2.562], [3.913, 0.664, 3.551], [0.985, 5.991, 1.908], [2.657, 2.247, 2.392], [6.216, 0.527, 3.045], [5.066, 5.577, 5.64], [1.891, 9.7, 4.004], [0.295, 8.669, 1.977], [7.58, 9.846, 1.263], [3.639, 2.337, 6.937], [8.958, 8.552, 8.66], [1.63, 2.312, 5.119], [4.106, 5.622, 2.574], [6.657, 6.255, 3.606], [6.684, 3.033, 3.422], [0.897, 1.949, 10.328], [1.301, 3.368, 7.608], [9.069, 4.034, 3.607]], "Si": [[4.268, 4.498, 1.391], [5.717, 0.1, 6.071], [2.035, 2.162, 6.671], [5.028, 10.044, 3.447], [7.516, 6.257, 2.27], [3.897, 3.856, 9.67], [10.556, 5.968, 9.295], [1.764, 8.253, 4.673], [7.572, 2.367, 8.795], [5.116, 8.958, 8.456], [0.972, 7.447, 1.206], [10.29, 8.79, 9.547]]}}, "run_times": ["melt and quench on the learned potential PET-MAD-S 1.6 (with VASP's single points, to correct its pressure), 6 runs (97 to 104 atoms): 6,421 to 7,418 s each on 4 vCPUs (AMD EPYC).", "r²SCAN+rVV10 relaxation in VASP, 6 runs (97 to 104 atoms): 212 to 471 s each on 16 vCPUs (AMD EPYC, Intel Xeon).", "r²SCAN response to a field in VASP, 4 runs (97 to 104 atoms): 531 to 1,048 s each on 16 vCPUs (AMD EPYC, Intel Xeon).", "r²SCAN+rVV10 force constants in VASP, 4 runs (97 to 104 atoms): 484 to 602 s each on 16 vCPUs (AMD EPYC, Intel Xeon).", "r²SCAN+rVV10 elastic constants in VASP, 6 runs (97 to 104 atoms): 597 to 1,151 s each on 16 vCPUs (AMD EPYC, Intel Xeon).", "HSE06 levels in VASP, 4 runs (97 to 104 atoms): 76 to 159 s each on 16 vCPUs (AMD EPYC, Intel Xeon).", "r²SCAN optical spectrum in VASP, 4 runs (97 to 104 atoms): 345 to 779 s each on 16 vCPUs (AMD EPYC, Intel Xeon).", "r²SCAN response to a field in VASP (again, by damped steps, as the Born charges had missed their sum rule) (99 atoms): 1,623 s on 16 vCPUs (AMD EPYC)."]}